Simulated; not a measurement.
{"formula": "Sc2MgPd4Ga", "space_group": "P4/mmm", "property": "electric field gradients and quadrupole couplings", "method": {"name": "r²SCAN", "program": "our DFT code", "known_error": "In our tests on 74 crystals, 83 quadrupole couplings of various elements lay typically 10% from the measured ones, and within 25% four times in five, though small ones can be far off."}, "notes": ["The gradients are for atoms at rest. Vzz is the tensor's principal value of largest size. A coupling is the size of eQVzz/h, for the isotope's tabulated quadrupole moment Q (Stone, IAEA, INDC(NDS)-0833, 2021). A site's number counts its element's sites in the structure's order.", "The gradient at Pd is what is left of large parts that cancel. In our repeats of gradients over 0.3 × 10²¹ V/m² that passed our other checks, our DFT code's and VASP's sizes differed by over a quarter at 3 of 36 sites of Pd and 12 of 55 of Pt."], "caution": "Some of these results are doubtful; see the notes after them.", "values": {"sites": {"Sc1": {"Vzz_1e21_V_per_m2": -0.46, "asymmetry": 0.0, "isotope": "45Sc", "quadrupole_coupling_size_MHz": 2.44, "highest_NQR_line_MHz": 0.524}, "Sc2": {"Vzz_1e21_V_per_m2": 0.87, "asymmetry": 0.0, "isotope": "45Sc", "quadrupole_coupling_size_MHz": 4.62, "highest_NQR_line_MHz": 0.991}, "Mg": {"Vzz_1e21_V_per_m2": 0.05, "asymmetry": 0.0, "isotope": "25Mg", "quadrupole_coupling_size_MHz": 0.243, "highest_NQR_line_MHz": 0.073}, "Pd": {"Vzz_1e21_V_per_m2": 2.31, "asymmetry": 0.7, "isotope": "105Pd", "quadrupole_coupling_size_MHz": 36.9, "highest_NQR_line_MHz": 10.3}, "Ga": {"Vzz_1e21_V_per_m2": 0.47, "asymmetry": 0.0, "Vzz_axis": "along c", "isotope": "69Ga", "quadrupole_coupling_size_MHz": 1.95, "highest_NQR_line_MHz": 0.973}}}, "structure": {"cell": {"a": 4.526, "c": 6.391}, "sites": [["Sc", "1a", 0, 0, 0], ["Sc", "1d", 0.5, 0.5, 0.5], ["Mg", "1b", 0, 0, 0.5], ["Pd", "4i", 0, 0.5, 0.2442], ["Ga", "1c", 0.5, 0.5, 0]], "relaxed_in": "r²SCAN", "starting_structure": "a calculated one from the Open Quantum Materials Database"}, "ground_state": {"method": "r²SCAN", "program": "our DFT code", "energy_above_hull_meV_per_atom": 15, "magnetic_order": "none"}, "notes_on_the_results": {"notes": ["By Löwdin's projections, Ga's p orbital along the axis of Vzz holds 0.88 electrons, and the two across it 0.89 each on average. These counts move charge from anions to cations, so they compare only between sites with like neighbours, and to about 0.03 electron. In our tests an imbalance of under 0.2 electron followed the gradient poorly.", "At Sc1, Sc2, Mg and Pd, a coarser mesh of k-points may change the gradient by up to a quarter, or by 0.04 × 10²¹ V/m² where it is small."]}, "run_times": {"this_property": ["Our DFT code, r²SCAN single point with electric field gradients (8 atoms, 2,916 k-points): 10 s on 16 vCPUs (AMD EPYC).", "Our DFT code, r²SCAN single point with electric field gradients (8 atoms, 1,372 k-points): 30 s on 4 vCPUs (AMD EPYC).", "Our DFT code, r²SCAN single point (8 atoms, 640 k-points): 24 s on 4 vCPUs (AMD EPYC).", "Together these used 6.3 vCPU-minutes."]}}